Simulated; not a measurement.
{"what": "The passage of one Y atom through monolayer GaS with no defect.", "series": ["Metals through monolayer GaS with no defect (the metal changes)", "Y through openings in monolayer GaS (the opening changes)", "Y through sheets with no defect (the sheet changes)"], "method": "Plane-wave PAW DFT in our DFT code, with a smooth cutoff about 360 eV, Gaussian smearing of 0.01 eV, a dipole correction and a search for lower electronic states at each minimum and top. Structures, and every value that names no other method, are from r²SCAN+rVV10 on Γ alone, at its own lattice constant. The values of HSE06+rVV10, rev-vdW-DF2, RPBE are single points at those structures, and not their own minima or saddles. HSE06's rVV10 has our DFT code's own fitted damping. RPBE has no dispersion. VASP 6.6.1 repeated r²SCAN+rVV10's single points with its own PAW datasets, at 600 eV. Each value under energies includes the change that r²SCAN+rVV10 gave on a Γ-centred 3×3 k-mesh. The periodic cell is neutral, with one guest, and the sheet free-standing, with no substrate, metal film or field. Energies are static, with no zero-point or thermal terms, and with collinear spin and no spin–orbit coupling.", "search": "The learned potential PET-MAD-S 1.6 proposed the structures: it dropped the atom on up to ten spots of each face (or of one, where they're alike) and put it at 16 random places in the sheet, all within 2.7 Å of the cell's middle, and relaxed 5 ways through, of which 1 had its minima relaxed in DFT. The minima and tops given here were then relaxed in r²SCAN+rVV10, with every atom free and the cell fixed, the tops by a climbing elastic band. The atom was also dropped on any of the usual sites that those lacked in r²SCAN+rVV10 itself. The path is the lowest over all those hops, which may be joined through copies by symmetry. Hops that looked far lower than the highest weren't climbed. No path was tried on which the atom stays behind in place of one of the sheet's, so a lower route may exist.", "lab_check": "The barriers are unchecked, as we found no measured one for a metal's passage through a known opening. Against related measurements, mostly on supported sheets or bulk crystals, r²SCAN+rVV10 missed two of our marks. Taking a top under the free atom's energy plus 0.3 eV as passable, it gave 4 of 5 reported outcomes (3 of them inferred with DFT's help), but not the only one that was blocked, Au at bilayer silica. For K on graphene it gave a binding 46% (0.46 eV) stronger, and a height just over 7% lower, than those on graphite, against marks of 25% and 7%. It met our marks on 6 bond lengths in graphene's holes (1.2% off on average; 4 are EXAFS fits of N-doped carbon powders) and on adatoms' sites and magnetism (5 of 6 right, but not Co's site).", "known_errors": "The search can miss a lower path or minimum. A second one, with other random starts and twice the effort, moved 5 of 58 random cases' barriers by over 0.1 eV: one down by 0.4 eV (53%), and four up by 8 to 14%. Another learned potential led DFT to a barrier over 0.1 eV lower in 2 of 27 (by 4 to 5%), and to such a deeper minimum in 1 of 28 (by 7% of its binding). Cells about twice as large moved 10 barriers by 0.05 eV on average (1.5% of their mean, but 45% of the smallest), and their binding energies by up to 7%, though the cases that depend most on the k-mesh weren't among them. In 4 cases VASP, on the same structures, differed by up to 0.02 eV in the barrier (at most 8%) and up to 0.13 eV in the binding energy (29% of that one).", "definitions": "A minimum counts if the guest has pulled none of the sheet's atoms from its place, or else only where no other was found. A landing is the lowest such one that an atom dropped from that side relaxed into, which can lie within the sheet, or at which the proposed paths stopped at over 2.8 Å from the middle on that side, if the way from there has the same top. A barrier is the path's top over that landing, so it leaves out the energy to get away again afterwards. The binding energy is the free atom's and the empty sheet's, less that of the deepest minimum that counts, which needn't lie on the path. A height is over the sheet's middle plane, as that lies about the atom. The solid metal is hcp Y. An atom is out of its place if it has lost over half of its bonds or, except at a landing, if the guest has taken its site. Such exchanges weren't searched for, and can lie much deeper.", "empty_sheet": {"cell": "Ga32S32", "unstrained_lattice_constant_A": 3.577, "faces_are_alike": true, "widest_straight_channel_radius_to_the_nuclei_A": 2.06, "cell_moment_muB": {"r²SCAN+rVV10": 0.0, "HSE06+rVV10": 0.0, "rev-vdW-DF2": 0.0, "RPBE": 0.0, "r²SCAN+rVV10 in VASP": 0.0}, "highest_filled_and_lowest_empty_level_from_the_upper_vacuum_eV": {"r²SCAN+rVV10": [-6.58, -3.68], "HSE06+rVV10": [-6.94, -3.62]}}, "free_atom_moment_muB": {"r²SCAN+rVV10": 1.0, "HSE06+rVV10": 1.0, "rev-vdW-DF2": 1.0, "RPBE": 1.0, "r²SCAN+rVV10 in VASP": 1.0}, "outcome": "A trap lies on the path, out of which the atom has to climb about 2.6 eV in r²SCAN+rVV10, more than the barrier from above. In r²SCAN+rVV10 the cell's moment is 1 μB at the upper landing and 3 at the top, so the barrier assumes that the spin changes freely on the way.", "energies": {"barrier_from_above_eV": {"r²SCAN+rVV10": 0.55, "HSE06+rVV10": 0.6, "rev-vdW-DF2": 0.47, "RPBE": 0.51, "r²SCAN+rVV10 in VASP": 0.54}, "binding_energy_eV": {"r²SCAN+rVV10": 2.76, "HSE06+rVV10": 2.78, "rev-vdW-DF2": 2.82, "RPBE": 2.22, "r²SCAN+rVV10 in VASP": 2.77}, "top_over_the_free_atom_eV": {"r²SCAN+rVV10": -1.16, "HSE06+rVV10": -1.09, "rev-vdW-DF2": -1.27, "RPBE": -0.63, "r²SCAN+rVV10 in VASP": -1.17}, "top_over_the_deepest_minimum_eV": {"r²SCAN+rVV10": 1.6, "HSE06+rVV10": 1.69, "rev-vdW-DF2": 1.55, "RPBE": 1.58, "r²SCAN+rVV10 in VASP": 1.6}, "deepest_minimum_over_the_solid_metal_eV": {"r²SCAN+rVV10": 1.57}, "top_over_the_solid_metal_eV": {"r²SCAN+rVV10": 3.18}}, "agreement": {"barrier_from_above": "The 4 functionals span 0.13 eV (24% of r²SCAN+rVV10's value), and agree on the sign.", "binding_energy": "The 4 functionals span 0.60 eV (22% of r²SCAN+rVV10's value), and agree on the sign.", "top_over_the_free_atom": "The 4 functionals span 0.64 eV (55% of r²SCAN+rVV10's value), and agree on the sign."}, "landing_from_above": {"height_A": 3.91, "nearest_neighbours_A": {"S": [2.59, 2.62, 2.62]}, "guest_hirshfeld_moment_muB": 0.81, "guest_bader_charge_e": 1.45, "sheet_bonds_opened": ["Ga–S from 2.33 to 3.45 Å"], "largest_move_of_a_sheet_atom_A": 1.07, "cell_moment_muB": {"r²SCAN+rVV10": 1.0, "HSE06+rVV10": 1.0, "rev-vdW-DF2": 1.0, "RPBE": 1.0, "r²SCAN+rVV10 in VASP": 1.0}, "highest_filled_and_lowest_empty_level_from_the_upper_vacuum_eV": {"r²SCAN+rVV10": [-4.03, -3.26], "HSE06+rVV10": [-4.24, -3.2]}}, "deepest_minimum": {"height_A": -3.53, "nearest_neighbours_A": {"S": [2.57, 2.59, 2.62], "Ga": [2.69]}, "guest_hirshfeld_moment_muB": 0.17, "guest_bader_charge_e": 1.75, "sheet_bonds_opened": ["Ga–S from 2.33 to 3.65 Å", "Ga–S from 2.33 to 3.44 Å"], "largest_move_of_a_sheet_atom_A": 1.1, "cell_moment_muB": {"r²SCAN+rVV10": 1.0, "HSE06+rVV10": 1.0, "rev-vdW-DF2": 1.0, "RPBE": 1.0, "r²SCAN+rVV10 in VASP": 1.0}, "highest_filled_and_lowest_empty_level_from_the_upper_vacuum_eV": {"r²SCAN+rVV10": [-5.02, -4.34], "HSE06+rVV10": [-5.18, -4.25]}}, "top_of_the_path": {"height_A": 4.26, "nearest_neighbours_A": {"S": [2.65, 2.66], "Ga": [3.26]}, "guest_hirshfeld_moment_muB": 1.52, "guest_bader_charge_e": 1.05, "largest_move_of_a_sheet_atom_A": 0.14, "cell_moment_muB": {"r²SCAN+rVV10": 3.0, "HSE06+rVV10": 3.0, "rev-vdW-DF2": 3.0, "RPBE": 3.0, "r²SCAN+rVV10 in VASP": 3.0}, "highest_filled_and_lowest_empty_level_from_the_upper_vacuum_eV": {"r²SCAN+rVV10": [-3.51, -3.33], "HSE06+rVV10": [-3.56, -3.25]}, "energy_of_bending_the_sheet_alone_eV": 0.29}, "lower_minimum_with_an_atom_of_the_sheet_out_of_its_place": {"under_the_deepest_that_counts_eV": 0.96, "height_A": 2.82, "from_the_axis_A": 1.56, "nearest_neighbours_A": {"S": [2.52, 2.62, 2.68], "Ga": [2.86, 3.02]}, "sheet_bonds_opened": ["Ga–S from 2.33 to 4.89 Å", "Ga–S from 2.33 to 3.96 Å", "Ga–S from 2.33 to 3.98 Å", "Ga–Ga from 2.44 to 4.22 Å", "Ga–S from 2.33 to 4.29 Å"], "sheet_bonds_made": ["Ga–Ga from 3.58 to 2.53 Å", "Ga–Ga from 4.33 to 2.41 Å", "Ga–Ga from 3.58 to 2.57 Å"]}, "path": {"about": "From above to below, in r²SCAN+rVV10, without the finer mesh. Energies count from the landing from above, and the images' include the smearing's entropy.", "steps": [{"minimum_eV": 0.0, "height_A": 3.91, "nearest_neighbours_A": {"S": [2.59, 2.62, 2.62]}}, {"hop": "climbed", "top_eV": 0.53, "images_height_A": [3.91, 4.21, 4.26, 3.76, 3.57, 3.59, 3.46, 2.82, 2.39], "images_eV": [0.0, 0.43, 0.53, -0.18, -1.07, -1.15, -1.69, -2.02, -1.75], "images_cell_moment_muB": [1.0, 3.0, 3.0, 1.0, 1.0, 1.0, 1.0, 1.0, 1.0], "its_dips_relaxed": [{"minimum_eV": -2.09, "height_A": 2.85, "nearest_neighbours_A": {"S": [2.52, 2.63, 2.68], "Ga": [2.86, 3.01]}}]}, {"minimum_eV": -1.75, "height_A": 2.39, "nearest_neighbours_A": {"S": [2.59, 2.59, 2.59], "Ga": [2.92, 2.99, 2.99]}}, {"hop": "climbed", "top_eV": -0.86, "images_height_A": [2.39, 2.79, 2.27, 1.95, 1.9, 2.0, 2.52, 2.83], "images_eV": [-1.75, -1.99, -1.42, -0.95, -0.86, -1.13, -1.67, -2.09], "images_cell_moment_muB": [1.0, 1.0, 1.0, 1.0, 1.0, 1.0, 1.0, 1.0], "its_dips_relaxed": [{"minimum_eV": -2.09, "height_A": 2.82, "nearest_neighbours_A": {"S": [2.52, 2.62, 2.68], "Ga": [2.86, 3.02]}}]}, {"minimum_eV": -2.09, "height_A": 2.83, "nearest_neighbours_A": {"S": [2.52, 2.62, 2.68], "Ga": [2.86, 3.02]}}, {"hop": "climbed", "top_eV": -0.86, "images_height_A": [2.83, 2.75, 2.73, 2.8, 2.37, 2.21, 1.88], "images_eV": [-2.09, -1.65, -1.64, -2.08, -1.24, -0.86, -1.2], "images_cell_moment_muB": [1.0, 1.0, 1.0, 1.0, 1.0, 1.0, 1.0], "its_dips_relaxed": [{"minimum_eV": -2.09, "height_A": 2.83, "nearest_neighbours_A": {"S": [2.52, 2.62, 2.68], "Ga": [2.86, 3.01]}}]}, {"minimum_eV": -1.2, "height_A": 1.88, "nearest_neighbours_A": {"S": [2.55, 2.57, 2.57], "Ga": [2.89, 2.9]}}, {"hop": "climbed", "top_eV": 0.5, "images_height_A": [1.88, 1.71, 1.56, 0.9, 0.73, 0.59, 0.09, -0.08, -0.25], "images_eV": [-1.2, -0.82, -0.8, -0.65, -0.41, 0.03, 0.5, 0.39, 0.45], "images_cell_moment_muB": [1.0, 1.0, 1.0, 1.0, 1.0, 1.0, 1.0, 1.0, 1.0], "its_dips_relaxed": [{"minimum_eV": 0.35, "height_A": -0.02, "nearest_neighbours_A": {"Ga": [2.75, 2.8, 2.85, 2.87, 2.91, 3.08], "S": [2.77, 2.84, 2.89, 2.92, 2.94, 3.03]}}]}, {"minimum_eV": 0.45, "height_A": -0.25, "nearest_neighbours_A": {"S": [2.66, 2.71, 2.95, 2.97, 3.03], "Ga": [2.76, 2.81, 2.88, 2.9, 2.98, 2.98]}}, {"hop": "climbed", "top_eV": 0.5, "images_height_A": [-0.25, -0.13, -0.25, -0.56, -0.66, -0.74, -0.87, -1.0], "images_eV": [0.45, 0.5, 0.32, 0.05, -0.03, -0.46, -0.67, -0.74], "images_cell_moment_muB": [1.0, 1.0, 1.0, 1.0, 1.0, 1.0, 1.0, 1.0]}, {"minimum_eV": -0.74, "height_A": -1.0, "nearest_neighbours_A": {"S": [2.63, 2.64, 2.67, 2.91], "Ga": [2.9, 2.94]}}, {"hop": "climbed", "top_eV": -0.67, "images_height_A": [-1.0, -1.47, -1.66, -1.72, -2.12, -2.35, -2.83], "images_eV": [-0.74, -0.77, -0.83, -0.77, -0.67, -1.08, -2.09], "images_cell_moment_muB": [1.0, 1.0, 1.0, 1.0, 1.0, 1.0, 1.0], "its_dips_relaxed": [{"minimum_eV": -0.83, "height_A": -1.66, "nearest_neighbours_A": {"S": [2.56, 2.56, 2.58], "Ga": [2.84, 3.13]}}]}, {"minimum_eV": -2.09, "height_A": -2.83, "nearest_neighbours_A": {"S": [2.52, 2.62, 2.68], "Ga": [2.86, 3.02]}}, {"hop": "a copy of another by symmetry", "top_eV": -0.86, "images_height_A": [-2.83, -2.52, -2.0, -1.9, -1.95, -2.27, -2.79, -2.39], "images_eV": [-2.09, -1.67, -1.13, -0.86, -0.95, -1.42, -1.99, -1.75], "images_cell_moment_muB": [1.0, 1.0, 1.0, 1.0, 1.0, 1.0, 1.0, 1.0], "its_dips_relaxed": [{"minimum_eV": -2.09, "height_A": -2.82, "nearest_neighbours_A": {"S": [2.52, 2.62, 2.68], "Ga": [2.86, 3.02]}}]}, {"minimum_eV": -1.75, "height_A": -2.39, "nearest_neighbours_A": {"S": [2.59, 2.59, 2.59], "Ga": [2.92, 2.99, 2.99]}}, {"hop": "a copy of another by symmetry", "top_eV": 0.53, "images_height_A": [-2.39, -2.82, -3.46, -3.59, -3.57, -3.76, -4.26, -4.21, -3.91], "images_eV": [-1.75, -2.02, -1.69, -1.15, -1.07, -0.18, 0.53, 0.43, 0.0], "images_cell_moment_muB": [1.0, 1.0, 1.0, 1.0, 1.0, 1.0, 3.0, 3.0, 1.0], "its_dips_relaxed": [{"minimum_eV": -2.09, "height_A": -2.85, "nearest_neighbours_A": {"S": [2.52, 2.63, 2.68], "Ga": [2.86, 3.01]}}]}, {"minimum_eV": 0.0, "height_A": -3.91, "nearest_neighbours_A": {"S": [2.59, 2.62, 2.62]}}]}, "structures": {"about": "Cartesian positions in Å, from r²SCAN+rVV10, of the guest and of 24 of the sheet's atoms about its way.", "cell": [[14.308, 0.0, 0.0], [-7.154, 12.391, 0.0], [0.0, 0.0, 19.0]], "empty": ["Ga 0.00 2.07 1.22", "Ga 0.00 2.07 -1.22", "S 1.79 1.03 2.29", "S 1.79 1.03 -2.29", "S 0.00 4.13 2.29", "S 0.00 4.13 -2.29", "Ga 1.79 -1.03 1.22", "Ga 1.79 -1.03 -1.22", "S 3.58 -2.07 2.29", "S 3.58 -2.07 -2.29", "Ga 3.58 2.07 1.22", "Ga 3.58 2.07 -1.22", "S -3.58 -2.07 2.29", "S -3.58 -2.07 -2.29", "Ga -3.58 2.07 1.22", "Ga -3.58 2.07 -1.22", "S -1.79 1.03 2.29", "S -1.79 1.03 -2.29", "Ga 0.00 -4.13 1.22", "Ga 0.00 -4.13 -1.22", "Ga -1.79 -1.03 1.22", "Ga -1.79 -1.03 -1.22", "S 0.00 -2.07 2.29", "S 0.00 -2.06 -2.29"], "landing_from_above": ["Y 0.09 -0.05 3.83", "Ga -0.12 2.10 1.12", "Ga -0.02 2.03 -1.32", "S 1.79 1.02 2.15", "S 1.84 1.04 -2.29", "S 0.00 4.10 2.27", "S 0.01 4.13 -2.27", "Ga 1.89 -1.09 1.08", "Ga 1.83 -1.06 -1.34", "S 3.57 -2.06 2.30", "S 3.63 -2.09 -2.31", "Ga 3.73 2.12 1.20", "Ga 3.65 2.06 -1.24", "S -3.55 -2.05 2.27", "S -3.58 -2.07 -2.27", "Ga -4.45 2.57 0.86", "Ga -3.47 2.00 -1.24", "S -1.77 1.02 2.38", "S -1.69 0.98 -2.49", "Ga 0.03 -4.29 1.20", "Ga 0.04 -4.19 -1.24", "Ga -1.88 -0.94 1.12", "Ga -1.77 -1.00 -1.32", "S 0.01 -2.06 2.15", "S 0.02 -2.11 -2.29"], "deepest_minimum": ["Y 1.53 -1.10 -3.28", "Ga 0.08 2.02 1.16", "Ga 0.04 2.07 -1.30", "S 1.81 1.09 2.42", "S 1.80 1.40 -2.64", "S 0.01 4.09 2.23", "S -0.03 4.18 -2.29", "Ga 1.92 -1.09 1.61", "Ga 1.63 -1.67 -0.66", "S 3.74 -2.14 2.61", "S 3.71 -2.10 -2.24", "Ga 3.54 2.04 1.22", "Ga 3.55 2.08 -1.24", "S -3.52 -2.05 2.18", "S -3.73 -2.06 -2.28", "Ga -3.58 2.08 1.17", "Ga -3.60 2.09 -1.26", "S -1.76 0.99 2.13", "S -1.78 1.04 -2.33", "Ga -0.03 -4.05 1.16", "Ga 0.10 -3.84 -1.34", "Ga -1.68 -1.09 1.08", "Ga -1.79 -1.11 -1.42", "S -0.06 -2.08 2.42", "S -0.71 -2.34 -3.08"], "top_of_the_path": ["Y 1.03 -0.59 4.22", "Ga -0.07 2.11 1.20", "Ga -0.02 2.07 -1.25", "S 1.74 1.05 2.26", "S 1.79 1.05 -2.30", "S -0.01 4.14 2.31", "S -0.01 4.14 -2.29", "Ga 1.86 -1.07 1.10", "Ga 1.80 -1.04 -1.30", "S 3.54 -2.04 2.35", "S 3.60 -2.08 -2.31", "Ga 3.67 2.06 1.18", "Ga 3.61 2.08 -1.24", "S -3.59 -2.06 2.30", "S -3.59 -2.06 -2.29", "Ga -3.57 2.06 1.25", "Ga -3.58 2.06 -1.20", "S -1.76 1.02 2.35", "S -1.80 1.04 -2.31", "Ga 0.05 -4.21 1.18", "Ga 0.00 -4.17 -1.24", "Ga -1.86 -0.99 1.20", "Ga -1.80 -1.03 -1.24", "S -0.03 -2.03 2.25", "S -0.02 -2.08 -2.30"]}, "run_times": ["relaxation with r²SCAN+rVV10 in our DFT code (4 atoms): 8 s on 8 vCPUs (AMD EPYC).", "starting structures, relaxed by the learned potential PET-MAD-S 1.6 (64 atoms): 28 s on 4 vCPUs (AMD EPYC).", "r²SCAN+rVV10 relaxations in our DFT code, with searches for lower electronic states, 20 runs (64 to 65 atoms): 24 to 864 s each on 16 vCPUs (AMD EPYC, Intel Xeon).", "a search for resting places and paths, by the learned potential PET-MAD-S 1.6 (65 atoms): 2,705 s on 8 vCPUs (AMD EPYC).", "r²SCAN+rVV10 climbing elastic band in our DFT code, with a search for lower electronic states at its top, 11 runs (65 atoms): 384 to 3,442 s each on 16 vCPUs (AMD EPYC, Intel Xeon).", "single points in our DFT code, with searches for lower electronic states, by r²SCAN+rVV10, rev-vdW-DF2, RPBE, 5 runs (1 to 65 atoms): 85 to 737 s each on 16 vCPUs (AMD EPYC, AMD EPYC 9755, Intel Xeon).", "HSE06+rVV10 single point in our DFT code, started from r²SCAN+rVV10's, with searches for lower electronic states, 4 runs (1 to 65 atoms): 18 to 33 s each on one H100.", "single points in our DFT code, with searches for lower electronic states, by r²SCAN+rVV10 (64 atoms): 21 s on 16 vCPUs (AMD EPYC).", "HSE06+rVV10 single point in our DFT code, started from r²SCAN+rVV10's, with searches for lower electronic states (64 atoms): 24 s on one H200.", "r²SCAN+rVV10 relaxation of the solid metal in our DFT code (2 atoms): 81 s on 8 vCPUs (AMD EPYC 9755)."]}